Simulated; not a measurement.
{"formula": "Ca2PtO4", "space_group": "Imma", "property": "effective masses", "method": {"name": "r²SCAN without spin–orbit coupling or phonons, as the bare bands' conductivity masses, averaged over each edge's carriers at 300 K", "program": "The DFT code and BoltzTraP2 26.3.1", "known_error": "We have no test on the edges of a gap that may lie between d levels, whose masses depend strongly on the functional."}, "notes": ["A carrier's mass is the harmonic mean over directions.", "The distance to the next band is the least at one k-point, among the states within 0.1 eV of the edge.", "Spin–orbit coupling on its heavy atoms can change the masses markedly.", "Coordinates of k are in the reciprocal axes of the conventional cell.", "The remaining notes are on the crystal's structure and ground state.", "In our tests on compounds of Rh, Ir, Pd, Pt or Au with oxygen or a halogen, the gap in r²SCAN was typically 30 to 50% narrower than HSE06's, which may itself be too wide."], "caution": "Some of these results are doubtful; see the notes after them.", "structure": {"cell": {"a": 6.401, "b": 6.583, "c": 9.351}, "sites": [["Ca", "4a", 0, 0, 0], ["Ca", "4e", 0, 0.25, 0.6105], ["Pt", "4c", 0.25, 0.25, 0.25], ["O", "8h", 0, 0.0512, 0.2529], ["O", "8i", 0.24, 0.25, 0.0324]], "relaxed_in": "r²SCAN", "starting_structure": "a guess, made by putting other elements into another crystal's structure, and relaxing or resizing it with learned potentials"}, "values": {"electron_mass_mₑ": 1.3, "electron_masses_by_direction_mₑ": {"along a": 0.7, "along b": 1.5, "along c": 4.0}, "electron_density_of_states_mass_mₑ": 3.5, "effective_density_of_conduction_states_at_300_K_per_cm3": 1.7e+20, "conduction_bottom_at": "near k = (0.4, 0.53, 0)", "distance_to_the_next_conduction_band_eV": 0.0, "hole_mass_mₑ": 1.8, "hole_masses_by_direction_mₑ": {"along b": 1.4, "along c": 1.9, "along a": 2.4}, "hole_density_of_states_mass_mₑ": 1.8, "effective_density_of_valence_states_at_300_K_per_cm3": 5.9e+19, "valence_top_at": "zone-boundary point k = (0, 0, 1)", "distance_to_the_next_valence_band_eV": 0.12}, "ground_state": {"method": "r²SCAN", "program": "dft", "energy_above_hull_meV_per_atom": 94, "magnetic_order": "none"}, "notes_on_the_results": {"notes": ["The gap of these bands, 1.39 eV, is well under HSE06's with spin–orbit coupling, 2.77, so their edges may be other states than the real ones, or have other shapes.", "The remaining notes are on the crystal's structure and ground state.", "The crystal lies 94 meV per atom above another structure of this formula, one from OQMD in space group Pbam."]}, "run_times": {"this_property": ["r²SCAN single point with band energies, 2 runs (14 atoms, 48 k-points): 7 s (bands at 1 k-point) and 17 s (bands at 58 k-points) on 4 vCPUs (Intel Xeon).", "r²SCAN single point with band energies, 5 runs (14 atoms, 48 k-points): from 11 s (bands at 257 k-points) to 26 s (bands at 320 k-points) on 16 vCPUs (AMD EPYC), summing to 85 s.", "BoltzTraP2, band interpolation and Boltzmann transport (14 atoms, 5 bands, 820 irreducible k-points): 37 s on 4 vCPUs (Intel Xeon).", "Together these used 27 vCPU-minutes."]}}